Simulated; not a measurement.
{"material": "Pbca HfO₂(011) on Fm-3m Pt(111)", "what": "A dielectric film's permittivity, and the inverse capacitance of its ideal interface, calculated in r²SCAN+rVV10", "check_against_measurements": "The interface capacitance from this method failed its check against measurements, so it is only an ideal, abrupt interface's and shouldn't be taken for a real device's. On six measured capacitors it did worse than guessing, being about 60 m²/F too low for two of amorphous Al₂O₃, for which sapphire stood in, and from 7 too low to 9 too high for the others. The permittivities were far better than guessing, but also missed the bars that were set beforehand: the static one through a few crystals with soft modes, and the electronic one narrowly.", "cell": {"method": "Both lattices are from r²SCAN+rVV10 in VASP, and the electrode is strained to fit the film. This is the pair's smallest fit, whose faces needn't be those that would grow. The learned potential PET-MAD, with D3's dispersion, relaxed 32 placings and chose the endings and how the two lie. r²SCAN+rVV10 in our DFT code then relaxed the stack to 0.01 eV/Å, within any symmetry that it nearly had, and with the electrode's last 3 Å held where that potential left it. The DFT runs have no spin. It wasn't searched for unstable modes, and nothing tests whether the two would react.", "film": {"bulk_lattice_lengths_A": [5.037, 9.968, 5.214], "atoms": 120, "thickness_between_outer_atoms_A": 22.5, "plane_at_the_interface_before_relaxing": "2 O and 2 Hf"}, "electrode": {"bulk_lattice_lengths_A": [3.935, 3.935, 3.935], "atoms": 40, "thickness_between_outer_atoms_A": 8.9, "plane_at_the_interface_before_relaxing": "8 Pt", "strain_in_the_plane": "+4.5% and +1.1%"}, "shortest_distance_across": "2.02 Å, from the electrode's Pt to the film's O"}, "definitions": "The permittivity is along the film's normal. For a film of thickness t, 1/C per area is t/(ε ε₀) plus this one interface's inverse capacitance, and a capacitor's other interface adds its own. t counts from where the film would begin if all its atoms had the density of its middle, and each Å by which that plane is moved into the film adds 11.29/ε m²/F. A negative value only means that the film acts thinner than t. The added oxide thickness is the same quantity in Å of SiO₂. The electrode's imperfect screening is included. A small part of that, the Fermi level's rise within its bands, was worked out from its levels outside the program. Here t counts from 1.51 Å above the electrode's highest atom. Our DFT code's own output counts t from the input's dielectric_boundary, midway between the two sides, and lacks that small part, so it prints another value.", "with_relaxed_ions": {"method": "r²SCAN+rVV10, on 5×3 k-points with 0.15 eV of Gaussian smearing. A charged sheet over the film draws in 3×10¹² electrons per cm², and the values come from a straight line through the potential's change in the film. The ions relax in its field, at 0 K, with the film free along its normal and in shear but clamped in its plane. Constant forces cancel those that the first relaxation left.", "program": "Our DFT code (PAW, 500 eV)", "known_error": "The permittivity was a median of 4% from measurements at room temperature, on 39 crystals, but four of the five measured above 30 came out 18 to 110% too high. The inverse capacitance failed its check, and in trials on about 40 stacks a thicker film, a tighter relaxation or an electrode's finer k-mesh moved it by up to 0.8 m²/F, but for one that then fell into another structure.", "errors_from_the_lines_bend_and_any_leak_alone": {"permittivity": 0.2, "inverse_capacitance_m2_per_F": 0.06}, "static_permittivity": 20.0, "inverse_interface_capacitance_m2_per_F": -1.7, "added_oxide_thickness_A": -0.6}, "with_frozen_ions": {"method": "r²SCAN+rVV10, on 5×3 k-points with 0.15 eV of Gaussian smearing. A charged sheet over the film draws in 3×10¹² electrons per cm², and the values come from a straight line through the potential's change in the film. The ions are frozen.", "program": "Our DFT code (PAW, 500 eV)", "known_error": "The permittivity was 5% too high on average, against 36 measured crystals. This inverse capacitance wasn't compared with measurements. A k-mesh twice as fine moved it by up to 0.3 m²/F on ten electrodes. VASP repeated it within 0.5 on five of the six stacks that had a value in both codes.", "errors_from_the_lines_bend_and_any_leak_alone": {"permittivity": 0.002, "inverse_capacitance_m2_per_F": 0.009}, "electronic_permittivity": 4.8, "inverse_interface_capacitance_m2_per_F": 0.8, "added_oxide_thickness_A": 0.3}, "bulk_crystal": {"method": "The dielectric response of the film's bulk crystal in r²SCAN+rVV10, along the film's normal, at 0 K and in a fixed cell", "program": "our DFT code", "known_error": "Against measurements, the electronic value was 5% too high on average (41 crystals). The static one was a median of 5% off (43), but up to 60% too high where a mode is soft, and over three times too high in rutile.", "pressure_at_this_lattice_GPa": 1.1, "static_permittivity": 19.6, "electronic_permittivity": 4.79}, "structure": {"about": "As relaxed above. The first 120 atoms are the film's.", "cell_in_the_plane_A": [[5.037, 0.0], [0.0, 11.249]], "symbols": "Hf O Hf O O O O O O Hf O Hf Hf O Hf O O O O O O Hf O Hf Hf O Hf O O O O O O Hf O Hf Hf O Hf O O O O O O Hf O Hf Hf O Hf O O O O O O Hf O Hf Hf O Hf O O O O O O Hf O Hf Hf O Hf O O O O O O Hf O Hf Hf O Hf O O O O O O Hf O Hf Hf O Hf O O O O O O Hf O Hf Hf O Hf O O O O O O Hf O Hf Pt Pt Pt Pt Pt Pt Pt Pt Pt Pt Pt Pt Pt Pt Pt Pt Pt Pt Pt Pt Pt Pt Pt Pt Pt Pt Pt Pt Pt Pt Pt Pt Pt Pt Pt Pt Pt Pt Pt Pt", "positions_A": "4.28 1.83 38.50; 0.52 3.08 39.28; 1.38 7.39 38.59; 2.40 8.98 39.15; 2.55 5.72 38.50; 0.09 5.71 38.39; 2.68 0.46 38.18; 0.12 0.01 38.35; 4.65 8.08 37.92; 3.68 9.89 37.89; 3.06 3.11 37.58; 1.28 4.20 37.80; 3.84 6.26 36.92; 2.06 7.50 36.75; 1.34 0.42 36.61; 0.35 2.25 36.80; 0.01 10.07 36.14; 2.55 9.99 36.12; 0.05 4.73 36.05; 2.54 4.86 35.87; 3.09 1.20 35.61; 3.73 3.15 35.56; 4.47 7.42 35.28; 1.21 8.56 35.21; 3.82 10.81 34.52; 0.64 0.60 34.53; 1.22 4.99 34.21; 1.87 6.91 34.09; 2.47 3.27 33.89; 5.00 3.18 33.82; 2.50 9.31 33.69; 5.01 9.24 33.55; 4.37 5.57 33.35; 3.76 7.51 33.29; 3.17 0.70 32.95; 1.27 1.71 32.96; 3.74 3.93 32.20; 1.85 4.97 32.19; 1.28 9.38 31.87; 0.65 0.07 31.81; 0.01 7.66 31.58; 2.53 7.61 31.47; 0.01 2.46 31.37; 2.52 2.41 31.25; 3.17 10.00 31.03; 3.80 0.69 30.95; 4.37 5.10 30.66; 1.23 6.14 30.64; 3.80 8.35 29.89; 0.65 9.39 29.87; 1.23 2.56 29.57; 1.85 4.49 29.49; 2.50 0.84 29.26; 5.02 0.78 29.16; 2.50 6.88 29.05; 5.02 6.82 28.94; 4.37 3.17 28.72; 3.75 5.10 28.64; 3.17 9.51 28.34; 1.28 10.56 28.32; 3.75 1.52 27.57; 1.85 2.56 27.55; 1.28 6.97 27.25; 0.65 8.90 27.17; 0.01 5.25 26.95; 2.53 5.19 26.84; 0.01 0.04 26.74; 2.53 11.23 26.63; 3.17 7.58 26.41; 3.80 9.52 26.33; 4.37 2.68 26.03; 1.23 3.73 26.00; 3.80 5.93 25.26; 0.66 6.98 25.24; 1.23 0.13 24.95; 1.86 2.07 24.86; 2.50 9.66 24.64; 5.02 9.61 24.52; 2.50 4.46 24.41; 5.02 4.41 24.31; 4.38 0.75 24.09; 3.74 2.69 24.01; 3.18 7.09 23.71; 1.28 8.14 23.69; 3.75 10.35 22.94; 1.86 0.14 22.94; 1.27 4.56 22.60; 0.65 6.50 22.54; 0.01 2.84 22.33; 2.52 2.78 22.21; 0.02 8.89 22.08; 2.54 8.81 22.00; 3.15 5.17 21.76; 3.80 7.10 21.69; 4.39 0.24 21.38; 1.22 1.28 21.39; 3.80 3.53 20.64; 0.59 4.61 20.60; 1.26 8.96 20.31; 1.93 10.88 20.30; 2.51 7.25 20.00; 5.01 7.27 19.88; 2.48 2.07 19.80; 5.01 1.99 19.73; 4.60 9.74 19.19; 3.73 0.34 19.32; 3.02 4.55 19.05; 1.24 5.77 18.97; 3.74 7.89 18.25; 1.93 8.97 18.28; 1.31 2.17 18.06; 0.45 4.03 17.93; 4.95 0.75 17.52; 2.40 0.39 17.78; 4.98 6.44 17.49; 2.51 6.39 17.43; 2.74 2.97 16.83; 3.76 4.78 17.12; 4.40 9.11 16.73; 1.00 10.31 17.13; 0.73 8.00 6.00; 2.39 10.81 8.21; 1.49 9.42 10.35; 0.58 8.01 12.49; 2.18 7.97 14.68; 0.73 10.81 6.00; 2.39 2.37 8.21; 1.57 0.94 10.38; 0.58 10.79 12.56; 2.20 10.77 14.73; 3.25 9.41 6.00; 4.91 0.97 8.21; 4.04 10.83 10.37; 3.11 9.43 12.48; 4.64 9.29 14.73; 0.73 2.38 6.00; 2.39 5.18 8.21; 1.54 3.75 10.38; 0.76 2.32 12.57; 2.41 2.42 14.86; 3.25 0.97 6.00; 4.91 3.78 8.21; 4.09 2.36 10.38; 3.20 0.99 12.60; 4.84 1.01 14.82; 0.73 5.19 6.00; 2.39 8.00 8.21; 1.50 6.62 10.35; 0.65 5.18 12.45; 2.32 5.23 14.66; 3.25 3.78 6.00; 4.91 6.59 8.21; 4.02 5.18 10.33; 3.22 3.77 12.51; 4.92 3.79 14.69; 3.25 6.59 6.00; 4.91 9.40 8.21; 4.02 8.02 10.34; 3.17 6.61 12.47; 4.85 6.50 14.73"}, "run_times": ["structure search with the learned potential PET-MAD and D3 (160 atoms): 382 s on 16 vCPUs (AMD EPYC).", "r²SCAN+rVV10 relaxation of the stack in our DFT code (160 atoms): 864 s on 32 vCPUs (AMD EPYC).", "r²SCAN+rVV10 gating of the stack with frozen ions in our DFT code (160 atoms): 1,094 s on 32 vCPUs (AMD EPYC).", "r²SCAN+rVV10 gating of the stack with relaxed ions in our DFT code (160 atoms): 4,207 s on 60 vCPUs (Intel Xeon).", "r²SCAN+rVV10 dielectric response of the bulk crystal in our DFT code (24 atoms): 160 s on 16 vCPUs (AMD EPYC)."]}